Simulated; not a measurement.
{"formula": "BaMg4Pd2", "space_group": "P4_2/mnm", "property": "plasma frequency and Fermi velocity", "method": {"name": "r²SCAN", "program": "The DFT code and BoltzTraP2 26.3.1", "known_error": "In our tests on 28 metals, its plasma frequencies missed the measured ones by 13% in the median and were mostly too high, most of all in the magnets Fe and FeSn, at 1.7 and 2.6 times the measured."}, "notes": ["BoltzTraP2 interpolated the bands from 2958 irreducible k-points. The sums over the Fermi surface are at 300 K, without spin–orbit coupling. The plasma frequency is Drude's, unscreened. All electrons are taken to have one mean free path λ, which isn't calculated. Correlations that make electrons heavier are left out."], "values": {"plasma_frequency_eV": 4.42, "rms_fermi_velocity_1e5_m_per_s": 6.52, "resistivity_times_mean_free_path_1e-16_ohm_m2": 17.6, "lowest_plasma_frequency_eV": 4.02, "highest_plasma_frequency_eV": 5.13, "resistivity_times_mean_free_path_along_best_axis_1e-16_ohm_m2": 13.2, "resistivity_times_mean_free_path_along_worst_axis_1e-16_ohm_m2": 21.2}, "structure": {"cell": {"a": 8.462, "c": 4.458}, "sites": [["Ba", "2a", 0, 0, 0], ["Mg", "8i", 0.1589, 0.5896, 0], ["Pd", "4f", 0.2716, 0.2716, 0]], "relaxed_in": "r²SCAN", "starting_structure": "a calculated one from the Alexandria database"}, "ground_state": {"method": "r²SCAN", "program": "dft", "energy_above_hull_meV_per_atom": 10, "magnetic_order": "none"}, "notes_on_the_results": {"notes": ["The plasma frequency is 4.02 eV in the ab plane and 5.13 along c, with a root mean square of 4.42. On their own k-mesh, these sums have 0.40 states per eV and atom at the Fermi level.", "The resistivity times λ is 21.2 × 10⁻¹⁶ Ω m² in the ab plane and 13.2 along c, with a harmonic mean of 17.6."]}, "run_times": {"this_property": ["r²SCAN single point with band energies, 13 runs (14 atoms, 160 k-points): from 11 s (bands at 36 k-points) to 48 s (bands at 1,134 k-points) on 16 vCPUs (AMD EPYC), summing to 6.0 min.", "BoltzTraP2, band interpolation and Boltzmann transport, 6 runs (14 atoms, 8 bands): from 5 s (36 irreducible k-points) to 84 s (2,958 irreducible k-points) on 4 vCPUs (AMD EPYC), summing to 2.0 min.", "Together these used 1.7 vCPU-hours."]}}